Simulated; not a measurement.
{"formula": "Ni3InN", "space_group": "Pm-3m", "property": "Bader charges", "method": {"name": "r²SCAN, with Bader's analysis of the density", "program": "our DFT code", "known_error": "In our tests on over 100 crystals, our DFT code's and VASP's mean charges of an element differed by 0.01 e in the median, and by about 0.3 e at most, in perchlorates, where our DFT code's match a calculation with all the electrons."}, "notes": ["A Bader charge is not an oxidation state: in a salt it's usually smaller, and in an alloy it also counts how the atoms share the space.", "Our own script averages the atoms' charges, and gives any maximum of the density on a bond between two like atoms of a non-metal or metalloid to those atoms.", "Electrons between the atoms, as in an electride, count as an atom's unless the density has a maximum there."], "values": {"mean_charges_e": {"Ni": 0.26, "In": 0.46, "N": -1.25}, "mean_basin_volumes_Å3": {"Ni": 10.8, "In": 15.9, "N": 8.2}}, "structure": {"cell": {"a": 3.837}, "sites": [["Ni", "3c", 0, 0.5, 0.5], ["In", "1a", 0, 0, 0], ["N", "1b", 0.5, 0.5, 0.5]], "relaxed_in": "r²SCAN", "starting_structure": "a calculated one from the Materials Project"}, "ground_state": {"method": "r²SCAN", "program": "our DFT code", "energy_above_hull_meV_per_atom": 0, "magnetic_order": "none"}, "run_times": {"this_property": ["Our DFT code, r²SCAN single point with Bader charges (5 atoms, 1,458 k-points): 9 s on 4 vCPUs (AMD EPYC)."]}}